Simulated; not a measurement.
{"formula": "TiVCAs", "space_group": "P6_3mc", "property": "Bader charges", "method": {"name": "r²SCAN, with Bader's analysis of the density", "program": "our DFT code", "known_error": "In our tests on over 100 crystals, our DFT code's and VASP's mean charges of an element differed by 0.01 e in the median, and by about 0.3 e at most, in perchlorates, where our DFT code's match a calculation with all the electrons."}, "notes": ["A Bader charge is not an oxidation state: in a salt it's usually smaller, and in an alloy it also counts how the atoms share the space.", "Our own script averages the atoms' charges, and gives any maximum of the density on a bond between two like atoms of a non-metal or metalloid to those atoms.", "Electrons between the atoms, as in an electride, count as an atom's unless the density has a maximum there."], "structure": {"cell": {"a": 3.156, "c": 11.558}, "sites": [["Ti", "2b", "1/3", "2/3", 0], ["V", "2b", "1/3", "2/3", 0.3134], ["C", "2a", 0, 0, 0.4031], ["As", "2b", "1/3", "2/3", 0.6642]], "relaxed_in": "r²SCAN", "starting_structure": "a calculated one from the Open Quantum Materials Database"}, "values": {"mean_charges_e": {"Ti": 1.57, "V": 1.36, "C": -1.89, "As": -1.05}, "mean_basin_volumes_Å3": {"Ti": 8.9, "V": 8.8, "C": 12.4, "As": 19.8}}, "ground_state": {"method": "r²SCAN", "program": "our DFT code", "energy_above_hull_meV_per_atom": 0, "magnetic_order": "none"}, "run_times": {"this_property": ["Our DFT code, r²SCAN single point with Bader charges (8 atoms, 1,280 k-points): 21 s on 4 vCPUs (AMD EPYC)."]}}